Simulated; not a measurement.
{"material": "amorphous Al₇₆Zr₁₉Ti₅ oxide", "nominal_atomic_percent": {"Al": 29.01, "O": 61.83, "Ti": 1.91, "Zr": 7.25}, "how_its_cells_were_made": "The learned potential PET-MAD-S 1.6 cooled 6 melts of about 99 atoms (starting temperature 3000 to 3200 K) at 66 to 70 K/ps, with its pressure corrected to DFT's, to 45% of their starting temperature, and then to 300 K in a few ps. VASP, in r²SCAN+rVV10 without spin, then relaxed each glass's atoms and volume at 0 K. Springs kept the hot anions from pairing. So fast a quench leaves more disorder than a real glass has, and the composition may really crystallise or unmix.", "cell": "Number 3 of 6. One cell's values scatter about the glass's.", "atoms_in_the_cell": {"Al": 30, "O": 63, "Ti": 2, "Zr": 7}, "structure": {"method": "A learned potential's quench, last relaxed in r²SCAN+rVV10 by our DFT code.", "cubic_cell_side_angstrom": 10.37, "positions_angstrom": {"Al": [[0.04, 4.67, 10.33], [5.58, 8.38, 4.74], [3.01, 5.86, 1.06], [9.48, 3.6, 7.78], [6.63, 8.84, 7.81], [9.63, 7.61, 0.36], [5.87, 6.91, 9.53], [0.88, 10.18, 9.52], [1.55, 7.48, 9.36], [8.38, 1.52, 4.61], [7.94, 0.79, 7.6], [0.81, 3.26, 5.51], [4.78, 2.43, 8.7], [4.27, 0.06, 6.51], [7.41, 9.94, 0.28], [7.82, 2.65, 10.16], [7.75, 7.14, 2.3], [8.72, 6.36, 8.22], [6.46, 4.32, 7.83], [10.17, 8.71, 7.44], [0.85, 6.19, 6.59], [1.85, 2.67, 8.5], [3.53, 5.18, 8.35], [9.76, 1.16, 1.59], [2.0, 1.44, 1.07], [6.73, 5.7, 4.89], [5.31, 8.11, 1.73], [2.15, 8.86, 1.5], [1.55, 3.77, 2.54], [2.89, 8.59, 4.52]], "O": [[7.05, 4.62, 6.2], [6.45, 2.99, 9.07], [5.29, 5.56, 8.53], [9.96, 1.94, 5.42], [5.08, 3.31, 7.13], [10.04, 6.25, 9.47], [0.51, 3.74, 8.89], [7.26, 1.54, 6.16], [2.6, 5.35, 6.84], [0.52, 10.36, 7.8], [3.13, 0.05, 1.5], [9.14, 7.63, 3.62], [4.06, 7.32, 4.93], [8.38, 1.02, 0.44], [6.83, 3.18, 1.3], [2.35, 9.09, 9.79], [5.11, 4.88, 4.63], [0.65, 2.39, 1.67], [6.33, 8.01, 3.13], [7.35, 7.36, 8.62], [8.92, 1.74, 2.93], [3.02, 2.61, 1.99], [5.17, 2.49, 3.22], [10.33, 4.55, 3.22], [5.61, 9.3, 6.37], [10.35, 4.5, 6.47], [10.36, 9.14, 5.61], [5.76, 9.67, 0.93], [6.29, 6.91, 0.84], [8.81, 2.1, 8.4], [4.68, 1.74, 0.06], [4.35, 9.5, 3.83], [8.22, 4.71, 8.37], [4.42, 1.37, 5.37], [7.56, 3.12, 4.23], [1.44, 4.82, 0.98], [8.02, 10.09, 4.44], [2.78, 9.6, 6.01], [2.8, 6.23, 9.6], [9.2, 6.29, 1.52], [3.32, 3.51, 8.9], [0.61, 10.34, 0.99], [9.49, 7.03, 6.83], [2.54, 5.68, 2.85], [1.74, 8.45, 3.2], [9.06, 3.71, 0.51], [7.44, 5.58, 3.27], [3.64, 7.69, 1.36], [1.69, 2.28, 6.79], [6.94, 10.3, 8.91], [5.11, 8.43, 8.94], [1.29, 6.54, 4.93], [1.89, 1.34, 9.66], [1.33, 7.58, 7.63], [6.97, 7.38, 5.46], [4.27, 0.76, 8.13], [1.01, 7.54, 0.94], [8.33, 9.41, 7.12], [10.15, 8.69, 9.35], [2.08, 3.65, 4.36], [4.4, 4.75, 1.03], [8.32, 8.61, 1.02], [1.86, 0.88, 4.02]], "Ti": [[4.97, 3.12, 1.42], [8.6, 8.59, 5.12]], "Zr": [[8.41, 3.9, 2.56], [3.72, 1.06, 3.46], [5.83, 2.93, 5.27], [1.08, 0.46, 5.83], [0.49, 6.6, 2.99], [4.25, 10.09, 9.93], [3.2, 5.44, 4.8]]}}, "density": {"method": "The volume that VASP's r²SCAN+rVV10 gave after the learned potential's quench.", "known_error": "It was 4% from the measured density (root mean square) in 45 oxide glasses and dense films.", "g_per_cm3": 3.8}, "thermal_conductivity": {"method": "Calculated by the harmonic theory of Allen and Feldman, in r²SCAN+rVV10 without spin, by our plane-wave PAW DFT code. That relaxed the cell's atoms again at its volume, to 0.003 eV/Å, and found its force constants by perturbation theory, at 500 eV and Γ. They were interpolated to 4×4×4 wavevectors, with the long-ranged forces of the Born charges. A mode's diffusivity sums its couplings to the others by the heat flux, and we gave that sum's delta function a Gaussian's standard deviation of 1.4 meV, which is four spacings of the lower half of the modes. The modes have Bose–Einstein statistics, and the structure is frozen at every temperature. Anharmonicity, the long free paths of sound waves, any electrons' heat and a film's interfaces are left out.", "known_error": "It usually reads low, and it failed its check on films. For about 55 bulk oxide glasses at room temperature, it gave a median 0.8 of the measured value, and 0.65 to 1.1 for eight in ten. About a quarter of those were measured as diffusivities, which we multiplied by our own heat capacities. For 19 oxide and nitride films the median was 0.8 too, but that range was 0.5 to 1.6, and it predicted the changes between one laboratory's films no better than assuming none. In–Zn and In–Ga–Zn oxides read 0.45 to 0.75, and no oxide of Hf or Zr could be checked. Other temperatures are nearly unchecked, and the cold values can be much lower still, as Si₃N₄'s was at 100 K.", "cautions": ["Some of these results are doubtful; see the notes after them."], "at_300_k_w_per_m_k": 1.34, "along_x_y_and_z_at_300_k_w_per_m_k": [1.3, 1.43, 1.28], "by_temperature_w_per_m_k": {"100 K": 0.517, "150 K": 0.81, "200 K": 1.04, "250 K": 1.21, "300 K": 1.34, "400 K": 1.5, "500 K": 1.59, "600 K": 1.65}, "notes_on_the_results": {"cautions": ["In this cell, halving or doubling the Gaussian changes the value at 100 K by 10%."]}}, "dielectric_response": {"method": "Perturbation theory in r²SCAN+rVV10 by our DFT code, on a shifted 2×2×2 mesh, with the ions' part from the harmonic modes at Γ. One soft mode can dominate that part in a cell.", "known_error": "These weren't themselves checked against measurements. In 356 oxide cells both constants were a median 2% above those of a method in VASP, whose static constant erred by about 25% against measured oxides. That one was 1.6 to 1.8 times too high for five of nine films with much La or Zr, and only 0.4 to 0.6 of the four highest measured constants, those of Nb₂O₅, SrTa₂O₆, LaLuO₃ and a bismuth borate.", "electronic_dielectric_constant": 3.37, "static_dielectric_constant": 11.8, "mean_born_charges_e": {"Al": 2.9, "O": -2.06, "Ti": 4.37, "Zr": 4.87}}, "run_times": ["r²SCAN+rVV10 relaxation, perturbation theory with a field and Allen–Feldman sums in our DFT code (102 atoms): 392 s on 16 vCPUs (AMD EPYC)."]}